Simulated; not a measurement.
{"material": "amorphous SiO₂/largely crystalline HfO₂ with an oxide layer of 75% Gd and 25% Sr", "family": "dipole layers between amorphous silica and largely crystalline hafnia", "design": {"dopant": "Sr", "codopant": "Gd", "share": 75}, "added_cations_1e14_per_cm2": {"Gd": 5.44, "Sr": 1.81}, "method": "Learned potentials made this structure. NEP89 quenched the two films, and PET-MAD relaxed them, and then, with every mass set to 25 u, melted the middle of the stack at 5000 K, held it at 3200 K for 4.5 ps, cooled it to 1400 K in 9 ps and then to 100 K, and relaxed it. r²SCAN in VASP at 420 eV (PAW, Γ point, dipole correction) then relaxed it for up to 12 steps, towards 0.12 eV/Å. Atoms tagged 0 stayed where the potentials put them, and those tagged 2 moved as one body. A threshold shift is the vacuum step of a blank, which is the same stack with a layer of HfO₂, less this stack's. The learned potential is poor for open 4f shells, so it melted Y in place of Gd, and only the DFT relaxation tells the two apart. There Gd is trivalent, with its 4f electrons held in the core, so their levels are left out of the gap. Our DFT code has no PAW file of Eu, Gd or Yb with 4f in the core, so VASP calculated these cells. The undoped ones are our DFT code's.", "check_against_measurements": "This method missed its check: for six elements, differences between mean shifts were 0.32 V off, where 0.25 was allowed and predicting no change gives 0.44. That supports a large change's direction, and not its size. The other quantities are unchecked. Measured with Gd alone, in other stacks: about −0.35 V from a cap of unknown dose, though +0.11 V without the gate's silicon overlayer (Caraveo-Frescas et al., Applied Physics Letters, 2012). Measured with Sr alone, in other stacks: the most negative of five caps of unknown dose (Kirsch et al., Applied Physics Letters, 2008), whose shifts were 0.25 to 0.6 V in size (Sivasubramani et al., VLSI Symposium 2007).", "limits": "There is no silicon channel, gate metal or fixed charge, and the layer was put at the interface by hand. The potentials have no explicit long-range electrostatics. PET-MAD's energies favour large dipoles more than r²SCAN's do, so it probably exaggerates differences between layers. The slab's free faces can set its gap. The melt's height is fixed by an assumed volume for each oxide, which the added thickness mostly repeats.", "note": "This is one small glass. Its step scatters from glass to glass by 0.6 to 1.2 V, depending on the layer, so only the mean of many is a prediction. A state's shares are of its weight inside VASP's PAW spheres, and another division would give other shares.", "zero_of_the_shifts": "The blank only adds HfO₂ to HfO₂, which should shift nothing, yet its vacuum step lies 0.26 ± 0.05 V from that of the stack with no layer, for an unknown cause. So the zero of these shifts is unsure by about that much, and those from the blank were mostly more negative than the measured ones.", "threshold_shift_of_all_cells_V": {"mean": -0.618, "standard_error": 0.074, "cells": 128, "mean_from_the_stack_with_no_layer": -0.353}, "r2SCAN": {"vacuum_step_hafnia_less_silica_eV": -1.391, "slab_gap_eV": 3.808, "highest_filled_state_shares": {"O": 0.97, "Si": 0.01, "Hf": 0.01, "Gd": 0.02, "Sr": 0.0}, "lowest_empty_state_shares": {"O": 0.13, "Si": 0.0, "Hf": 0.86, "Gd": 0.0, "Sr": 0.01}, "threshold_shift_V": 0.289, "largest_force_left_eV_per_angstrom": 0.141, "dopants": {"Gd": {"effective_coordination_number": 5.36, "oxygen_bond_angstrom": 2.313, "share_of_its_oxygens_on_Si": 0.58, "share_of_its_oxygens_on_Hf": 0.46}, "Sr": {"effective_coordination_number": 5.88, "oxygen_bond_angstrom": 2.626, "share_of_its_oxygens_on_Si": 0.43, "share_of_its_oxygens_on_Hf": 0.71}}, "Si_O_Si_bridges": 42, "oxygens_on_one_Si": 13, "O_O_bonds": 0}, "structure_from_the_learned_potentials": {"cell_angstrom": [10.5, 10.5, 29.0], "elements": "O Si O Si O O Si Si O Si O Si O O O O Si O O O O Si Si O O O Si O O O O O Si O O O O Si O O O O Si O O Si Si Si O O O Si O O Si O O O O O O Si Si O O O O O Si Si Si Si O O O O O Hf O Hf O Hf O O O O Hf O O O Hf O O O Hf Hf O O O O O Hf O O O Hf O O O O O Hf Hf Hf Hf Hf Hf O O Hf O O O O Hf Hf O Hf O O Hf O Hf O O O O Hf Hf Hf O O O O O O Gd O O O Gd O O O O Gd Gd Gd O Sr Gd O Sr", "tags": "1100011110000011101010000110011010101000100101000000110010011111111111001212111211112212122112111112212212221221121221222122121222221111221212111111111111111111111", "positions_angstrom": [[1.532, 9.214, 13.265], [6.622, 3.627, 10.728], [5.775, 4.204, 5.529], [0.482, 7.724, 6.172], [7.397, 4.171, 7.539], [2.825, 3.675, 9.941], [6.67, 10.368, 11.431], [1.636, 1.982, 16.585], [7.608, 3.399, 12.039], [7.151, 4.893, 6.092], [1.87, 5.605, 8.408], [2.647, 4.184, 8.418], [4.549, 8.046, 6.43], [10.038, 4.964, 7.404], [6.994, 2.514, 9.623], [7.082, 5.018, 10.052], [6.473, 6.458, 9.734], [0.224, 9.252, 5.628], [7.622, 7.622, 9.647], [6.677, 8.81, 7.543], [5.738, 0.818, 12.321], [1.114, 0.074, 6.08], [10.056, 5.0, 5.772], [2.691, 8.866, 8.333], [0.391, 0.531, 7.449], [10.317, 1.575, 12.412], [3.518, 3.715, 11.447], [0.072, 7.45, 7.748], [1.223, 1.496, 5.299], [10.219, 6.005, 9.952], [10.056, 9.553, 11.554], [8.544, 4.627, 5.268], [2.781, 8.923, 9.952], [0.797, 4.043, 5.292], [2.887, 2.587, 12.439], [3.434, 2.932, 5.583], [6.788, 10.169, 9.82], [5.918, 7.465, 7.061], [4.088, 4.281, 7.682], [10.306, 6.548, 5.29], [4.316, 8.984, 10.515], [8.363, 1.619, 7.634], [0.286, 5.98, 8.428], [8.753, 5.781, 12.19], [2.669, 10.062, 6.134], [8.126, 4.611, 13.108], [9.507, 0.617, 8.256], [7.537, 9.067, 8.889], [5.611, 6.534, 8.353], [2.092, 7.518, 6.12], [8.942, 9.605, 8.361], [4.738, 3.371, 6.486], [8.117, 0.525, 11.841], [9.791, 1.113, 9.783], [7.131, 2.637, 8.023], [1.788, 3.089, 7.546], [6.812, 5.072, 13.846], [5.706, 2.26, 7.256], [6.842, 6.506, 6.124], [4.285, 7.868, 13.04], [6.462, 8.858, 12.042], [9.697, 0.634, 11.315], [5.06, 8.074, 11.663], [5.484, 6.69, 10.98], [3.414, 5.153, 12.128], [2.028, 7.73, 10.839], [0.514, 2.257, 15.455], [1.867, 10.052, 10.684], [1.088, 8.883, 11.728], [10.256, 5.998, 11.584], [1.808, 2.898, 5.908], [3.081, 8.616, 6.768], [10.392, 8.759, 18.375], [2.009, 9.183, 23.728], [9.544, 1.776, 18.881], [5.509, 9.181, 23.724], [9.11, 3.796, 14.12], [8.803, 7.349, 17.089], [7.213, 3.515, 19.031], [3.76, 2.783, 23.29], [7.602, 9.063, 17.763], [3.929, 10.277, 19.344], [8.322, 0.085, 14.718], [0.082, 6.159, 17.39], [3.762, 4.253, 21.899], [7.261, 4.252, 21.908], [3.196, 4.757, 16.298], [2.018, 6.74, 23.672], [7.77, 6.832, 18.957], [0.259, 4.256, 21.912], [7.258, 2.779, 23.295], [5.662, 6.663, 16.937], [5.845, 0.074, 20.078], [9.008, 6.739, 23.68], [3.64, 6.622, 19.626], [0.135, 0.077, 19.13], [5.396, 8.921, 15.383], [5.179, 8.249, 19.309], [2.203, 5.393, 20.123], [2.013, 3.932, 23.72], [7.263, 1.526, 21.708], [1.307, 7.75, 17.3], [3.767, 6.781, 21.714], [0.251, 1.53, 21.714], [5.855, 1.175, 15.212], [5.512, 5.37, 22.196], [0.257, 9.501, 21.914], [7.262, 6.779, 21.717], [3.027, 6.247, 17.614], [3.758, 9.501, 21.907], [9.007, 3.93, 23.728], [7.624, 1.629, 19.364], [4.945, 1.856, 17.014], [3.76, 8.032, 23.301], [4.324, 8.213, 17.004], [0.259, 8.034, 23.308], [9.009, 5.371, 22.204], [1.97, 0.221, 20.086], [5.51, 1.487, 23.66], [7.259, 8.031, 23.304], [3.758, 1.526, 21.708], [8.7, 10.209, 20.062], [7.261, 9.498, 21.91], [5.51, 6.737, 23.674], [6.942, 10.021, 16.058], [0.258, 2.783, 23.298], [3.982, 1.721, 18.773], [5.51, 0.115, 22.191], [0.261, 6.782, 21.722], [9.007, 9.182, 23.732], [2.007, 0.118, 22.197], [5.506, 3.929, 23.721], [6.59, 5.219, 18.181], [2.82, 8.47, 18.71], [6.851, 1.144, 17.577], [4.968, 3.892, 17.039], [2.007, 1.491, 23.665], [9.007, 0.119, 22.198], [7.136, 8.635, 19.689], [2.012, 5.372, 22.198], [4.598, 10.182, 17.433], [9.005, 1.488, 23.671], [0.179, 7.395, 12.367], [5.281, 5.505, 19.818], [1.268, 0.764, 17.574], [8.157, 5.401, 16.775], [7.363, 1.744, 13.67], [3.973, 5.847, 14.908], [10.417, 8.178, 15.86], [1.523, 4.865, 15.024], [9.706, 8.93, 14.046], [2.68, 8.313, 15.941], [0.734, 4.911, 12.205], [3.141, 1.873, 15.9], [7.906, 7.985, 15.323], [0.966, 3.091, 13.354], [10.171, 4.319, 16.242], [5.942, 6.811, 14.658], [5.117, 3.463, 11.168], [2.171, 2.942, 19.805], [2.435, 6.454, 13.354], [1.694, 3.451, 17.392], [3.748, 0.035, 13.808]]}, "structure_after_r2SCAN": {"cell_angstrom": [10.5, 10.5, 29.0], "elements": "O Si O Si O O Si Si O Si O Si O O O O Si O O O O Si Si O O O Si O O O O O Si O O O O Si O O O O Si O O Si Si Si O O O Si O O Si O O O O O O Si Si O O O O O Si Si Si Si O O O O O Hf O Hf O Hf O O O O Hf O O O Hf O O O Hf Hf O O O O O Hf O O O Hf O O O O O Hf Hf Hf Hf Hf Hf O O Hf O O O O Hf Hf O Hf O O Hf O Hf O O O O Hf Hf Hf O O O O O O Gd O O O Gd O O O O Gd Gd Gd O Sr Gd O Sr", "tags": "1100011110000011101010000110011010101000100101000000110010011111111111001212111211112212122112111112212212221221121221222122121222221111221212111111111111111111111", "positions_angstrom": [[1.46, 9.303, 13.179], [6.644, 3.671, 10.691], [5.775, 4.204, 5.529], [0.482, 7.724, 6.172], [7.397, 4.171, 7.539], [2.87, 3.693, 9.938], [6.674, 10.431, 11.382], [1.525, 2.16, 16.446], [7.726, 3.461, 11.917], [7.151, 4.893, 6.092], [1.87, 5.605, 8.408], [2.647, 4.184, 8.418], [4.549, 8.046, 6.43], [10.038, 4.964, 7.404], [6.936, 2.517, 9.613], [7.105, 5.039, 9.991], [6.482, 6.473, 9.724], [0.224, 9.252, 5.628], [7.624, 7.638, 9.657], [6.677, 8.81, 7.543], [5.679, 0.916, 12.145], [1.114, 0.074, 6.08], [10.056, 5.0, 5.772], [2.691, 8.866, 8.333], [0.391, 0.531, 7.449], [10.362, 1.656, 12.36], [3.533, 3.735, 11.454], [0.072, 7.45, 7.748], [1.223, 1.496, 5.299], [10.137, 6.035, 9.912], [10.03, 9.672, 11.403], [8.544, 4.627, 5.268], [2.777, 8.957, 9.935], [0.797, 4.043, 5.292], [2.945, 2.516, 12.367], [3.434, 2.932, 5.583], [6.805, 10.197, 9.788], [5.918, 7.465, 7.061], [4.088, 4.281, 7.682], [10.306, 6.548, 5.29], [4.327, 8.976, 10.453], [8.363, 1.619, 7.634], [0.286, 5.98, 8.428], [8.614, 5.942, 12.182], [2.669, 10.062, 6.134], [8.105, 4.667, 13.04], [9.507, 0.617, 8.256], [7.537, 9.067, 8.889], [5.611, 6.534, 8.353], [2.092, 7.518, 6.12], [8.942, 9.605, 8.361], [4.738, 3.371, 6.486], [8.102, 0.598, 11.853], [9.761, 1.218, 9.746], [7.131, 2.637, 8.023], [1.788, 3.089, 7.546], [6.716, 4.894, 13.773], [5.706, 2.26, 7.256], [6.842, 6.506, 6.124], [4.238, 7.876, 12.95], [6.444, 8.932, 12.025], [9.669, 0.759, 11.278], [5.066, 8.107, 11.624], [5.523, 6.704, 10.997], [3.229, 5.101, 12.216], [1.957, 7.792, 10.789], [0.394, 2.382, 15.328], [1.928, 10.129, 10.677], [1.021, 8.964, 11.647], [10.122, 6.132, 11.538], [1.808, 2.898, 5.908], [3.081, 8.616, 6.768], [10.283, 8.931, 18.117], [1.9, 9.47, 23.415], [9.472, 1.92, 18.412], [5.4, 9.468, 23.411], [9.134, 3.949, 14.056], [8.656, 7.534, 16.919], [7.247, 3.714, 18.766], [3.651, 3.071, 22.977], [7.454, 9.248, 17.592], [3.821, 10.401, 19.056], [8.137, 0.307, 14.669], [-0.129, 6.304, 17.298], [3.653, 4.54, 21.586], [7.152, 4.539, 21.595], [3.091, 4.781, 16.146], [1.909, 7.027, 23.359], [7.648, 7.016, 18.748], [0.15, 4.543, 21.598], [7.149, 3.066, 22.981], [5.526, 6.857, 16.823], [5.734, 0.3, 19.778], [8.899, 7.026, 23.366], [3.568, 6.819, 19.326], [0.053, 0.246, 18.821], [5.248, 8.983, 15.125], [5.053, 8.45, 19.202], [2.094, 5.653, 19.853], [1.904, 4.219, 23.407], [7.154, 1.814, 21.395], [1.156, 7.803, 17.088], [3.658, 7.069, 21.4], [0.142, 1.817, 21.4], [5.582, 1.253, 15.014], [5.403, 5.658, 21.883], [0.148, 9.789, 21.601], [7.153, 7.067, 21.404], [2.896, 6.32, 17.406], [3.648, 9.788, 21.594], [8.898, 4.218, 23.415], [7.587, 1.807, 19.044], [4.84, 2.021, 16.802], [3.651, 8.32, 22.987], [4.134, 8.325, 16.642], [0.15, 8.322, 22.994], [8.9, 5.659, 21.89], [1.871, 0.4, 19.795], [5.401, 1.775, 23.347], [7.15, 8.319, 22.991], [3.649, 1.814, 21.395], [8.626, 10.49, 19.788], [7.152, 9.786, 21.596], [5.401, 7.024, 23.36], [6.718, 10.122, 15.893], [0.148, 3.071, 22.985], [3.839, 1.84, 18.498], [5.401, 0.402, 21.878], [0.152, 7.069, 21.409], [8.898, 9.47, 23.419], [1.898, 0.406, 21.884], [5.397, 4.217, 23.407], [6.482, 5.373, 17.973], [2.726, 8.624, 18.367], [6.731, 1.355, 17.308], [4.959, 4.043, 16.914], [1.898, 1.779, 23.351], [8.898, 0.406, 21.884], [6.989, 8.81, 19.493], [1.903, 5.659, 21.885], [4.522, 10.291, 17.155], [8.896, 1.776, 23.358], [0.047, 7.544, 12.262], [5.195, 5.692, 19.598], [1.284, 0.806, 17.277], [7.956, 5.637, 16.508], [7.135, 1.937, 13.611], [3.934, 5.9, 14.837], [10.268, 8.238, 15.657], [1.421, 5.015, 14.981], [9.542, 9.174, 13.915], [2.478, 8.221, 15.621], [0.587, 5.054, 12.178], [3.028, 2.366, 15.733], [7.754, 8.205, 15.172], [0.998, 3.249, 13.29], [9.988, 4.399, 16.199], [5.938, 6.793, 14.54], [5.16, 3.603, 11.235], [2.147, 3.156, 19.645], [2.325, 6.641, 13.374], [1.495, 3.572, 17.335], [3.584, 0.276, 13.385]]}, "run_times": ["melt and quench of 2 cells with the learned potential PET-MAD, 64 runs (163 atoms): 2,127 to 6,183 s each on 4 vCPUs (AMD EPYC, Intel Xeon).", "r²SCAN relaxation in VASP, 128 runs (163 atoms): 764 to 6,133 s each on 16 vCPUs (AMD EPYC, Intel Xeon).", "HSE06 single point in VASP, 4 runs (163 atoms): 1,410 to 1,821 s each on 16 vCPUs (AMD EPYC, Intel Xeon)."]}